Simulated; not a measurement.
{"formula": "ScPtSn", "space_group": "P-62c", "property": "optical response and colour of a metal", "method": {"name": "r²SCAN", "program": "dft", "known_error": "In our tests on 21 metals, its reflectance near 633 nm missed the measured one by 4 percentage points in the median, but by 19 to 28 in copper, TiN and AuAl₂, and in an earlier test by 38 in VN."}, "notes": ["The spectrum is that of independent particles, without local fields or spin–orbit coupling. The free electrons' damping isn't calculated, but taken as 0.1 eV. The transitions between bands are smeared by 0.1 eV, and their lifetimes, which would smooth peaks and dips, are left out.", "A reflectance is a flat surface's at normal incidence, and the colour is that of its mirror reflection in daylight. They and ε are means over polarisations. The film is free-standing and has that mean ε, and the sunlight is AM1.5G. The sphere is far smaller than the wavelength, and a value for a range is a mean over photon energy.", "The lowest plasmon is taken as the first energy at which ε₁ rises through zero with an ε₂ under 2, or under 5 if that zero is sharp. The strongest peak of energy loss can lie far higher. Over 8 eV ε₁ often grazes zero, so the plasmon can be many eV wide, and another zero could have counted. Its energy hasn't been tested against measurement.", "The remaining notes are on the crystal's structure and ground state.", "A real form can lie above another if it is made at high pressure or temperature. DFT can also misrank two forms, as r²SCAN puts rutile above anatase, and hcp Co above bcc."], "structure": {"cell": {"a": 7.414, "c": 7.357}, "sites": [["Sc", "6h", 0.0181, 0.4041, 0.25], ["Pt", "2b", 0, 0, 0.25], ["Pt", "4f", "1/3", "2/3", 0.5377], ["Sn", "6g", 0.7264, 0, 0]], "relaxed_in": "r²SCAN", "starting_structure": "a measured one from the Crystallography Open Database"}, "values": {"unscreened_plasma_energy_of_free_electrons_eV": 1.91, "least_unscreened_plasma_energy_over_polarisations_eV": 1.33, "polarisation_of_plasmon_and_onset": "along c", "lowest_plasmon_eV": 11.59, "interband_onset_eV": null, "reflectance_percent": {"450 nm": 52, "550 nm": 52, "633 nm": 52, "650 nm": 53}, "permittivity_at_633_nm": {"ε1": 9.4, "ε2": 22}, "interband_ε2": {"0.5 eV": 26, "0.75 eV": 13, "1 eV": 22, "1.25 eV": 29, "1.5 eV": 23, "2 eV": 22, "3 eV": 16, "5 eV": 9.6}, "colour_CIELAB": {"L*": 77, "a*": -1, "b*": 0, "C*": 1}, "sunlight_absorbed_by_an_opaque_piece_percent": 47, "daylight_through_a_10_nm_film_percent": 19, "width_of_hyperbolic_range_eV": 0.0, "absorption_of_a_small_sphere_in_water_um2_per_um3": {"400 to 700 nm": 12, "700 to 1350 nm": 3.3}, "mean_interband_ε2_from_800_to_2500_nm": 21}, "ground_state": {"method": "r²SCAN", "program": "dft", "energy_above_hull_meV_per_atom": 28, "magnetic_order": "none"}, "notes_on_the_results": {"notes": ["The free electrons' plasma energy is 1.91 eV (1.3 across c and 2.7 along c). The plasmon is given for light polarised along c, where the crystal conducts best. That polarisation's ε₁ first rises through zero at 0.73 eV, but with an ε₂ of 22 that is too damped to count as a plasmon. The lowest zero that is sharp, or has little loss, is the plasmon at 11.59 eV.", "Up to 8 eV, the mean ε₂ of the transitions between bands has a local peak of 30 at 1.3 eV. For light polarised along c, the ε₂ of the transitions between bands is already over 1 at 0.3 eV, the lowest energy that is looked at, so no onset is given. A clear window, in which it stays under 1 just above the plasmon, is looked for only where the plasmon lies under 5 eV.", "The absorption of a small sphere of it in water has no strong, clear peak between 0.5 and 5 eV, but rises to 51 μm² per μm³ by 5 eV. The sphere's plasmon needs ε₁ near −3.5 and a small ε₂.", "From 0.3 eV, the lowest energy that is looked at, to 0.72 eV, ε₁ is negative for one polarisation and positive for another, and that is the widest of several such stretches. But to count as hyperbolic it has to be larger in size than ε₂ in both, and no such range is 0.05 eV wide. Within that stretch it comes nearest at 0.60 eV, where ε is 25 + 7.4i across c and −18 + 39i along c.", "The remaining notes are on the crystal's structure and ground state.", "The crystal lies 28 meV per atom above another structure of this formula, one from OQMD in space group F-43m."]}, "run_times": {"this_property": ["r²SCAN single point with independent-particle optics (18 atoms, 6×6×6 k-mesh, 161 empty bands): 93 min on 16 vCPUs (AMD EPYC)."]}}